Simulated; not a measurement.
{"formula": "Li3Ce2ScSe6", "space_group": "C2/m", "property": "magnetic ground state among collinear orders", "method": {"name": "r²SCAN", "program": "dft", "known_error": "On compounds of Ce, Yb and the actinides in our tests, it told rightly whether a magnet has a net moment or is an antiferromagnet in 29 of 41, and gave moments to 30 of 43 that have no magnetic order. Its competing phases and elements may have used any of our builds. Put on one zero, their energies agreed within 0.13 meV per atom in nine of ten, but about one magnetic run in fifty ended in another state."}, "notes": ["The moments are spins alone, and a site's is that within a sphere whose radius is about 0.4 of its atom's shortest bond.", "r²SCAN leaves the 4f electron of trivalent Ce at the Fermi level, which can make an insulator a metal. A partly filled 4f shell has several states in r²SCAN, and a calculation can end in one that is up to 0.1 eV per atom above the lowest.", "Beside the open 4f shell of trivalent Ce, Eu or Yb, the gap in r²SCAN usually opens at the 4f levels, and was 4 to 8 times too narrow in our tests on five oxides.", "The moment on Ce is the spin alone, without the orbital moment, which opposes the spin and is usually larger."], "caution": "Some of these results are doubtful; see the notes after them.", "values": {"magnetic_order": "antiferromagnetic", "kind_of_order_is_decided_in_this_method": false, "net_moment_μB_per_formula_unit": 0.0, "site_moments_μB": {"Ce": [1.01, -1.01]}, "list_of_orders": [{"order": "spins opposed in all of the Ce–Ce pairs at 4.11 Å, all at 4.19 Å, all at 6.87 Å and none at 6.90 Å", "energy_meV_per_magnetic_atom": -0.4}, {"order": "the ground state's order (spins opposed in all of the Ce–Ce pairs at 4.11 Å, all at 4.19 Å, none at 6.87 Å and all at 6.90 Å)", "energy_meV_per_magnetic_atom": -0.4}, {"order": "spins opposed in half of the Ce–Ce pairs at 4.11 Å, all at 4.19 Å, none at 6.87 Å and half at 6.90 Å", "energy_meV_per_magnetic_atom": -0.1}, {"order": "spins opposed in half of the Ce–Ce pairs at 4.11 Å, none at 4.19 Å, none at 6.87 Å and half at 6.90 Å", "energy_meV_per_magnetic_atom": 0.0}, {"order": "parallel spins", "energy_meV_per_magnetic_atom": 0}]}, "structure": {"cell": {"a": 7.147, "b": 12.445, "c": 6.873, "beta": 109.62}, "sites": [["Li", "2a", 0, 0, 0], ["Li", "4g", 0, 0.3495, 0], ["Ce", "4h", 0, 0.1682, 0.5], ["Sc", "2d", 0, 0.5, 0.5], ["Se", "4i", 0.267, 0, 0.7472], ["Se", "8j", 0.2374, 0.3449, 0.7525]], "relaxed_in": "r²SCAN", "starting_structure": "a calculated one from the Alexandria database"}, "ground_state": {"method": "r²SCAN", "program": "dft", "energy_above_hull_meV_per_atom": 18}, "notes_on_the_results": {"notes": ["By their coarse meshes of k-points, the list's energies can be several meV off.", "The lowest orders that were compared lie within 1 meV per magnetic atom of each other, so in this method the crystal would order only below about 10 K, if at all, unless other pairs of spins couple more strongly.", "The magnetic order is undecided, since the lowest states are too close to rank with confidence. One of them has a net moment of 2.0 μB per formula unit, and the values are for another. Spins are opposed in all of the Ce–Ce pairs at 4.11 Å and in all at 4.19 Å. The spins form alternating (010) layers, 2.0 to 4.2 Å apart.", "This is the lowest state found from 13 collinear starts. The list's distances and energies, per Ce, are from rougher runs with fewer k-points, on the structure relaxed from parallel spins. With the full k-points, and relaxed only where that promised a gain, this state lies 0.4 meV per Ce below parallel spins. Relaxing this order promised next to no gain, so its structure is the one to which the parallel start relaxed. The gap depends on the order: in r²SCAN and on the same k-points, another state, with a net moment of 2.0 μB per formula unit, has a gap that is 0.10 eV narrower. The list leaves out further states, from 0.0 up."]}}